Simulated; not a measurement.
{"formula": "Sc2CF2", "space_group": "P-3m1", "property": "infrared spectrum", "method": {"name": "r²SCAN+rVV10, from the harmonic vibrations at Γ and the Born charges, with the response to a field in r²SCAN", "program": "dft", "known_error": "In our tests of r²SCAN on 200 measured infrared and Raman lines of 41 crystals, half of the frequencies were within 1.6% and nine in ten within 7%, soft ones worst, but no intensity was compared with a measurement."}, "notes": ["By symmetry, the optical modes are 2A1g + 2Eg, seen in Raman spectra alone; and 2A2u + 2Eu, seen in infrared spectra alone.", "Only a few kinds of bond are examined in naming a mode's motion, so it may also stretch others.", "The lines are at their harmonic, transverse frequencies. Stability away from Γ wasn't calculated. Intensities are areas, averaged over directions and for a mole of the formula as it's written. A relative one has the largest as 100, and is null where symmetry forbids the line. Brackets give the direction of the field that is absorbed. Only the main shares of the kinetic energy are given.", "The remaining notes are on the crystal's structure and ground state.", "The gap in r²SCAN+rVV10 is typically 20 to 30% too narrow, by our tests."], "values": {"infrared_active_lines": 4, "strongest_line_cm-1": 438, "its_intensity_km_per_mol": 3571, "total_intensity_km_per_mol": 6698, "highest_polar_longitudinal_frequency_cm-1": 704, "lines": [{"frequency_cm-1": 192, "symmetry": "Eg", "relative_intensity": null, "raman_active": true, "kinetic_energy": "Sc 85%, F 15%"}, {"frequency_cm-1": 259, "symmetry": "Eu (⊥ c)", "relative_intensity": 67, "raman_active": false, "kinetic_energy": "F 66%, Sc 33%", "motion": "stretches Sc–F"}, {"frequency_cm-1": 268, "symmetry": "A2u (∥ c)", "relative_intensity": 15, "raman_active": false, "kinetic_energy": "F 70%, Sc 30%", "motion": "stretches Sc–F"}, {"frequency_cm-1": 297, "symmetry": "A1g", "relative_intensity": null, "raman_active": true, "kinetic_energy": "F 52%, Sc 48%"}, {"frequency_cm-1": 323, "symmetry": "Eg", "relative_intensity": null, "raman_active": true, "kinetic_energy": "F 85%, Sc 15%", "motion": "stretches Sc–F"}, {"frequency_cm-1": 438, "symmetry": "Eu (⊥ c)", "relative_intensity": 100, "raman_active": false, "kinetic_energy": "C 90%", "motion": "stretches Sc–C"}, {"frequency_cm-1": 491, "symmetry": "A1g", "relative_intensity": null, "raman_active": true, "kinetic_energy": "Sc 52%, F 48%", "motion": "stretches Sc–F"}, {"frequency_cm-1": 660, "symmetry": "A2u (∥ c)", "relative_intensity": 5, "raman_active": false, "kinetic_energy": "C 91%", "motion": "stretches Sc–C"}]}, "structure": {"cell": {"a": 3.302, "c": 6.435}, "sites": [["Sc", "2d", "1/3", "2/3", 0.1954], ["C", "1a", 0, 0, 0], ["F", "2d", "1/3", "2/3", 0.6367]], "relaxed_in": "r²SCAN+rVV10", "starting_structure": "a calculated one from the Open Quantum Materials Database"}, "ground_state": {"method": "r²SCAN+rVV10", "program": "dft", "energy_above_hull_meV_per_atom": 0, "magnetic_order": "none"}, "notes_on_the_results": {"notes": ["The Born charges, as means over directions and each element's atoms, are 3.55 for Sc, −3.78 for C and −1.66 for F. A line's dipole needn't follow from the mean Born charges, since their principal values run from 2.41 to 4.12 for Sc and from −4.93 to −1.50 for C."]}, "run_times": {"this_property": ["r²SCAN+rVV10 finite-difference Γ-point phonons with their ground state (5 atoms, 288 k-points): 10 s on 16 vCPUs (AMD EPYC).", "r²SCAN DFPT permittivity and Born charges with their ground state (5 atoms, 288 k-points, further k-points of its own for the field's response): 26 s on 4 vCPUs (AMD EPYC).", "Together these used 4.4 vCPU-minutes."]}}